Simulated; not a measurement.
{"formula": "Ba2Sb2S5", "space_group": "Ima2", "property": "Bader charges", "method": {"name": "r²SCAN+rVV10, with Bader's analysis of the density", "program": "our DFT code", "known_error": "In our tests on over 100 crystals, our DFT code's and VASP's mean charges of an element differed by 0.01 e in the median, and by about 0.3 e at most, in perchlorates, where our DFT code's match a calculation with all the electrons."}, "notes": ["Sites are numbered by element in the order of the structure's list, and are given only where an element's atoms differ by 0.05 e or more.", "A Bader charge is not an oxidation state: in a salt it's usually smaller, and in an alloy it also counts how the atoms share the space.", "Our own script averages the atoms' charges, and gives any maximum of the density on a bond between two like atoms of a non-metal or metalloid to those atoms.", "The values leave out spin–orbit coupling.", "The remaining notes are on the crystal's structure and ground state.", "Without spin–orbit coupling, a narrow gap in r²SCAN+rVV10 of a compound of Sb, Te, Hg or Tl can be too wide as well as too narrow.", "With spin–orbit coupling a gap in r²SCAN+rVV10 is usually too narrow, so it needn't be nearer the real one than the gap without."], "values": {"mean_charges_e": {"Ba": 1.52, "Sb": 1.18, "S": -1.08}, "charges_of_unlike_sites_e": {"Sb1": 1.24, "Sb2": 1.13, "S1": -1.08, "S2": -1.13, "S3": -1.04}, "mean_basin_volumes_Å3": {"Ba": 28.1, "Sb": 24.7, "S": 32.5}}, "structure": {"cell": {"a": 18.1, "b": 7.8, "c": 7.593}, "sites": [["Ba", "8c", 0.1098, 0.0139, 0], ["Sb", "4a", 0, 0, 0.4924], ["Sb", "4b", 0.25, 0.5124, 0.0779], ["S", "4b", 0.25, 0.7024, 0.4647], ["S", "8c", 0.0198, 0.7242, 0.2134], ["S", "8c", 0.1468, 0.1036, 0.4045]], "relaxed_in": "r²SCAN+rVV10", "starting_structure": "a calculated one from the Alexandria database"}, "ground_state": {"method": "r²SCAN+rVV10", "program": "our DFT code", "energy_above_hull_meV_per_atom": 104, "magnetic_order": "none"}, "run_times": {"this_property": ["Our DFT code, r²SCAN+rVV10 single point with Bader charges (18 atoms, 75 k-points): 28 s on 16 vCPUs (AMD EPYC)."]}}